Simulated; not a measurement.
{"formula": "HgOsO4", "space_group": "C2/c", "property": "orbital make-up of the electronic states", "method": {"name": "r²SCAN+rVV10, with Löwdin's projections of the states", "program": "our DFT code", "known_error": "In our tests on 61 crystals, our DFT code and VASP agreed within 0.05 eV on a centre and 1 point on a share nine times in ten, but another choice of orbitals often changes a share by 10 to 60% of itself, and typically moves a centre by 0.1 eV, or by 0.3 for an early metal's d and 0.7 for a metal's p."}, "notes": ["Our DFT code projects the states on free atoms' orbitals, made orthogonal by Löwdin's method, and our own script averages over energy, so counts and shares are approximate.", "A shell's centre is the mean energy of the middle 80% of its filled states, over all its element's atoms, and its marks are the means around their 10% and 90% points. Its count includes its share of the bonds, so a formally empty shell has one too.", "What a shell has below the lowest energy that is counted, as in the 2s bands of N, O and F, is left out, so its count can be short.", "Energies are from the Fermi level, and states are counted down to −12 eV, or −17 for Hg 5d. A shell may have gaps between its marks, so its centre is a mean and needn't be a level. Weight in a distant band can pull a mark far out, and the centre too.", "Densities of states are of both spins, and are converged to about 5%, except beside narrow peaks and in dips. Those at the Fermi level are averaged over about 0.1 eV, so beside a steep edge they take in its tail.", "The rest of the states lies in shells that aren't named, such as most elements' outer s, or in no orbital, as between the atoms. Most metals' empty p shells aren't projected on, so their neighbours' counts and shares take in part of that weight.", "These states are calculated without spin–orbit coupling, which would split Hg 5d and Os 5d."], "structure": {"cell": {"a": 9.038, "b": 10.595, "c": 5.407, "beta": 120.97}, "sites": [["Hg", "4e", 0, 0.0092, 0.25], ["Os", "4e", 0, 0.6381, 0.25], ["O", "8f", 0.0985, 0.2665, 0.048], ["O", "8f", 0.1541, 0.4536, 0.7428]], "relaxed_in": "r²SCAN+rVV10", "starting_structure": "a calculated one from the Alexandria database"}, "values": {"filled_shells": {"Hg 5d": {"electrons_per_atom": 10.0, "centre_eV": -6.54, "lower_mark_eV": -7.7, "upper_mark_eV": -5.8}, "Os 5d": {"electrons_per_atom": 4.7, "centre_eV": -8.28, "lower_mark_eV": -8.7, "upper_mark_eV": -6.8}, "O 2p": {"electrons_per_atom": 4.6, "centre_eV": -5.51, "lower_mark_eV": -8.5, "upper_mark_eV": -3.8}}, "states_at_the_fermi_level_per_eV_per_atom": 0.39, "mean_states_per_eV_per_atom_in_ranges_from_the_fermi_level": {"−1.5 to 0 eV": 0.065, "−0.3 to 0 eV": 0.17, "0 to 0.3 eV": 1.08, "0 to 1.5 eV": 0.44}, "shares_at_the_fermi_level_percent": {"O 2p": 50, "Os 5d": 38, "the rest": 11}, "states_at_the_fermi_level_per_eV_per_atom_of_its_element": {"Hg 5d": 0.008, "Os 5d": 0.89, "O 2p": 0.29}}, "ground_state": {"method": "r²SCAN+rVV10", "program": "our DFT code", "energy_above_hull_meV_per_atom": 97, "magnetic_order": "none"}, "notes_on_the_results": {"notes": ["Within 1.5 eV of the Fermi level the density of states, per eV and atom and averaged over about 0.1 eV, is highest (1.60) at +0.30 eV. It stays above half of that from +0.12 to +0.47 eV. Within 1.5 eV of the Fermi level it is lowest (0.036) at the upper end of that range."]}, "run_times": {"this_property": ["Our DFT code, r²SCAN+rVV10 single point with density of states (12 atoms, 288 k-points, 1,694-point k-mesh for the density of states): 67 s on 16 vCPUs (Intel Xeon)."]}}